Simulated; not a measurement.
{"formula": "Ta3RhAl2C", "space_group": "Fd-3m", "property": "optical response and colour of a metal", "method": {"name": "r²SCAN", "program": "dft", "known_error": "In our tests on 21 metals, its reflectance near 633 nm missed the measured one by 4 percentage points in the median, but by 19 to 28 in copper, TiN and AuAl₂, and in an earlier test by 38 in VN."}, "notes": ["The spectrum is that of independent particles, without local fields or spin–orbit coupling. The free electrons' damping isn't calculated, but taken as 0.1 eV. The transitions between bands are smeared by 0.1 eV, and their lifetimes, which would smooth peaks and dips, are left out.", "A reflectance is a flat surface's at normal incidence, and the colour is that of its mirror reflection in daylight. They and ε are means over polarisations. The film is free-standing and has that mean ε, and the sunlight is AM1.5G. The sphere is far smaller than the wavelength, and a value for a range is a mean over photon energy. The dip is the lowest clear local minimum from 390 to 750 nm, and its place is only rough.", "The lowest plasmon is taken as the first energy at which ε₁ rises through zero with an ε₂ under 2, or under 5 if that zero is sharp. The strongest peak of energy loss can lie far higher. Over 8 eV ε₁ often grazes zero, so the plasmon can be many eV wide, and another zero could have counted. Its energy hasn't been tested against measurement."], "values": {"unscreened_plasma_energy_of_free_electrons_eV": 2.58, "lowest_plasmon_eV": 20.17, "interband_onset_eV": null, "reflectance_percent": {"450 nm": 53, "550 nm": 49, "633 nm": 55, "650 nm": 55}, "permittivity_at_633_nm": {"ε1": 1.4, "ε2": 23}, "dip_in_reflectance": {"wavelength_nm": 540, "reflectance_percent": 49}, "interband_ε2": {"0.5 eV": 89, "0.75 eV": 51, "1 eV": 31, "1.25 eV": 27, "1.5 eV": 29, "2 eV": 23, "3 eV": 13, "5 eV": 8.1}, "colour_CIELAB": {"L*": 77, "a*": 4, "b*": -1, "C*": 4}, "sunlight_absorbed_by_an_opaque_piece_percent": 44, "daylight_through_a_10_nm_film_percent": 23, "absorption_of_a_small_sphere_in_water_um2_per_um3": {"400 to 700 nm": 14, "700 to 1350 nm": 4.8}, "mean_interband_ε2_from_800_to_2500_nm": 42}, "structure": {"origin_choice": 2, "cell": {"a": 11.685}, "sites": [["Ta", "48f", 0.439, 0.125, 0.125], ["Rh", "16c", 0, 0, 0], ["Al", "32e", 0.2079, 0.2079, 0.2079], ["C", "16d", 0.5, 0.5, 0.5]], "relaxed_in": "r²SCAN", "starting_structure": "a guess, made by putting other elements into another crystal's structure, and relaxing or resizing it with learned potentials"}, "ground_state": {"method": "r²SCAN", "program": "dft", "energy_above_hull_meV_per_atom": 0, "magnetic_order": "none"}, "notes_on_the_results": {"notes": ["The mean ε₁ first rises through zero at 0.34 eV, but with an ε₂ of 96 that is too damped to count as a plasmon. The lowest zero that is sharp, or has little loss, is the plasmon at 20.17 eV.", "Up to 8 eV, the mean ε₂ of the transitions between bands has a local peak of 11 at 6.9 eV. It is already over 1 at 0.3 eV, the lowest energy that is looked at, so no onset is given. A clear window, in which it stays under 1 just above the plasmon, is looked for only where the plasmon lies under 5 eV.", "The absorption of a small sphere of it in water has no strong, clear peak between 0.5 and 5 eV, but rises to 43 μm² per μm³ by 5 eV. The sphere's plasmon needs ε₁ near −3.5 and a small ε₂."]}, "run_times": {"this_property": ["r²SCAN single point with independent-particle optics (28 atoms, 6×6×6 k-mesh, 337 bands, k·p interpolation between the k-points): 3.2 min on 4 vCPUs (AMD EPYC)."]}}